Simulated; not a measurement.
{"formula": "TiTaMnRh", "space_group": "P4mm", "property": "plasma frequency and Fermi velocity", "method": {"name": "r²SCAN", "program": "The DFT code and BoltzTraP2 26.3.1", "known_error": "In our tests on 28 metals, its plasma frequencies missed the measured ones by 13% in the median and were mostly too high, most of all in the magnets Fe and FeSn, at 1.7 and 2.6 times the measured."}, "notes": ["BoltzTraP2 interpolated the bands from 312 irreducible k-points. The sums over the Fermi surface are at 300 K, without spin–orbit coupling. The plasma frequency is Drude's, unscreened. All electrons are taken to have one mean free path λ, which isn't calculated. Correlations that make electrons heavier are left out."], "values": {"plasma_frequency_eV": 4.35, "rms_fermi_velocity_1e5_m_per_s": 3.65, "resistivity_times_mean_free_path_1e-16_ohm_m2": 10.3, "lowest_plasma_frequency_eV": 4.04, "highest_plasma_frequency_eV": 4.5, "resistivity_times_mean_free_path_along_best_axis_1e-16_ohm_m2": 9.71, "resistivity_times_mean_free_path_along_worst_axis_1e-16_ohm_m2": 11.7}, "structure": {"cell": {"a": 3.045, "c": 6.206}, "sites": [["Ti", "1a", 0, 0, 0], ["Ta", "1a", 0, 0, 0.468], ["Mn", "1b", 0.5, 0.5, 0.2306], ["Rh", "1b", 0.5, 0.5, 0.7427]], "relaxed_in": "r²SCAN", "starting_structure": "a calculated one from the Alexandria database"}, "ground_state": {"method": "r²SCAN", "program": "dft", "energy_above_hull_meV_per_atom": 73, "magnetic_order": "none"}, "notes_on_the_results": {"notes": ["The plasma frequency is 4.50 eV in the ab plane and 4.04 along c, with a root mean square of 4.35. On their own k-mesh, these sums have 0.78 states per eV and atom at the Fermi level.", "The resistivity times λ is 9.71 × 10⁻¹⁶ Ω m² in the ab plane and 11.7 along c, with a harmonic mean of 10.3."]}, "run_times": {"this_property": ["r²SCAN single point with band energies, 3 runs (4 atoms, 810 k-points): from 13 s (bands at 126 k-points) to 14 s (bands at 320 k-points) on 4 vCPUs (AMD EPYC), summing to 41 s.", "BoltzTraP2, band interpolation and Boltzmann transport, 2 runs (4 atoms, 4 bands): 6 s (126 irreducible k-points) and 7 s (312 irreducible k-points) on 4 vCPUs (AMD EPYC).", "Together these used 3.6 vCPU-minutes."]}}